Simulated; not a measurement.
{"formula": "Ca2(SO4)2·H2O", "space_group": "C2", "property": "band gap", "method": {"name": "HSE06, without phonons or spin–orbit coupling, but for the values that name the coupling", "program": "dft"}, "values": {"band_gap_eV": 7.86, "gap_type": "direct", "valence_top_at": "Γ", "conduction_bottom_at": "Γ", "least_direct_gap_eV": 7.86, "band_gap_with_spin_orbit_eV": 7.86}, "structure": {"cell": {"a": 17.467, "b": 6.92, "c": 12.016, "beta": 133.63}, "sites": [["Ca", "2a", 0, 0, 0], ["Ca", "2b", 0, 0.5063, 0.5], ["Ca", "4c", 0.1622, 0.1624, 0.8789], ["Ca", "4c", 0.1645, 0.7088, 0.4004], ["H", "4c", 0.0283, 0.4259, 0.9716], ["H", "4c", 0.2363, 0.8764, 0.7885], ["H", "4c", 0.1752, 0.0159, 0.6497], ["S", "4c", 0.0795, 0.6703, 0.8544], ["S", "4c", 0.0862, 0.1907, 0.3626], ["S", "4c", 0.2473, 0.5053, 0.748], ["O", "2a", 0, 0.342, 0], ["O", "4c", 0.0113, 0.6754, 0.6851], ["O", "4c", 0.0089, 0.7161, 0.8788], ["O", "4c", 0.0127, 0.11, 0.2056], ["O", "4c", 0.0218, 0.2451, 0.3952], ["O", "4c", 0.1279, 0.4794, 0.9197], ["O", "4c", 0.1476, 0.3553, 0.3801], ["O", "4c", 0.1653, 0.8145, 0.9303], ["O", "4c", 0.1658, 0.0404, 0.4747], ["O", "4c", 0.1925, 0.9911, 0.7441], ["O", "4c", 0.1704, 0.3893, 0.7341], ["O", "4c", 0.1791, 0.8809, 0.2421], ["O", "4c", 0.1875, 0.127, 0.1122], ["O", "4c", 0.1836, 0.6282, 0.6085]], "relaxed_in": "r²SCAN", "starting_structure": "a measured one from the Crystallography Open Database"}, "ground_state": {"method": "r²SCAN", "program": "dft", "energy_above_hull_meV_per_atom": 9, "band_gap_eV": 6.67, "magnetic_order": "none"}, "notes_on_the_results": {"notes": ["Spin–orbit coupling doesn't change the gap in r²SCAN on this structure, and so is taken not to change HSE06's."], "on_the_method": {"known_error": "In our tests on 19 crystals other than halides to which it gave over 6 eV, HSE06 missed the measured gap, mostly an edge of absorption, by 0.65 eV on average, and was usually too narrow."}}, "run_times": {"this_property": ["HSE06 single point with band energies (45 atoms, 16 k-points, bands at 4 k-points): 35 s on 16 vCPUs (AMD EPYC).", "r²SCAN+SOC single point with band energies (45 atoms, 24 k-points, with a search for the band edges over many further k-points): 5.7 min on 16 vCPUs (Intel Xeon).", "Together these used 1.7 vCPU-hours.", "Of these, the runs added for a study of the band edges with spin–orbit coupling (methods run: r²SCAN+SOC) used 91 vCPU-minutes.", "A calculation may also rest on runs that weren't added for it."]}}